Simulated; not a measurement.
{"material": "amorphous Al₂Ti₂O₇ on monolayer WS₂", "family": "amorphous insulators on monolayer channels", "design": {"channel": "WS2", "host": "Ti", "guest": "Al", "share": 0.5, "nitrogen": 0}, "what": "one periodic stack of amorphous Al₂Ti₂O₇ and monolayer WS₂, with two interfaces", "formula": "Al22Ti22W12H8O81S24", "method": "A stack is periodic, with one perfect trigonal prismatic sheet of 12 formula units between the two faces of a film of the insulator. The film was melted and quenched alone by the learned potential PET-MAD, with every mass set to 25 u, and four hydrogens on each face, which extra anions balance (two H₂O in an oxide). Restraints kept it within 21 Å, the anions apart, and each hydrogen on an anion near its face. That potential, with D3's dispersion, laid the sheet on the film and set the stack's height. Then r²SCAN+rVV10 relaxed its atoms for up to about eight steps at Γ, and r²SCAN at one other k-point lined up the sheet and the film's middle by the potentials at their atoms. The insulator's edges are medians over 6 cells of the glass alone, which PET-MAD quenched and r²SCAN relaxed. They are from PBE0 with 1/ε∞ of exact exchange, in one snapshot of PET-MAD's zero-point and 300 K vibrations. The sheet is cut from the 2H crystal, as r²SCAN+rVV10 relaxes that. Its edges are the free sheet's in HSE06, each moved as spin–orbit coupling moves r²SCAN's. The code is our DFT code, but for the crystal, the spin–orbit shifts and the glass's ε∞, which are VASP's.", "check_against_measurements": {"summary": "This method failed its check, against 20 barriers for holes by photoemission on MoS₂ and WS₂ of one or more layers. A change of insulator was 1.31 eV off (root mean square), where 0.5 was allowed and predicting no change gives 1.28. The values were 1.0 eV off, and the worst, one each of TiO₂ and ZnO, 2.5 eV. Three changes of channel on silica were 0.95 eV off, against 0.57. Six conduction edges by internal photoemission were from 0.4 eV too low to 1.4 eV too high. These figures are from before hydrogen was tethered to the anions in the melt. The channel's gap, which the barrier for electrons subtracts, is unchecked, as are the density, the permittivity and the bonds.", "properties": {}}, "caveats": ["The barriers rest on the dipoles of the film's faces, which the potential and the assumed amount of hydrogen set, and the standard errors leave that out. The potential feels no long-range field, and nothing keeps a film unpolarised. So a stack's barriers are for the film's middle, between faces whose own can differ by 2 eV. An insulator that is grown on a sheet may meet it quite differently, and its screening of the sheet's gap isn't included.", "A stack has a gap if r²SCAN gives it over 0.3 eV at its one k-point. The others are averaged in, and the mean is unsound if they are the majority.", "By our own rule, a cell is partly crystallised if its cations' strongest Bragg peak is over half a perfect crystal's. Glassy ones have 0.15 to 0.4 of it, and some lie between.", "The hybrid's gaps of these glasses can miss those of real films by about 2 eV either way. Silica's is 9.9 eV against a measured 8.9 (Afanas'ev and Stesmans, 2000).", "The quick quench leaves defects in some films, such as molecules of water, or silicon with under four anions."], "against_photoemission": "This very pair wasn't compared. In the check's Al₂O₃ on monolayer WS₂, the barrier for holes is 0.32 eV above one group's measured value. This design may miss by another amount.", "this_stack": {"electron_barrier_ev": 0.856, "hole_barrier_ev": 2.623, "r2scan_gap_at_one_k_point_ev": 1.948}, "mean_of_all_stacks": {"electron_barrier_ev": 0.71, "hole_barrier_ev": 2.771, "percent_with_a_gap": 100.0}, "partly_crystallised": false, "strongest_bragg_peak_of_the_cations": 0.235, "closest_pair_across_without_hydrogen": {"atoms": "S–O", "angstrom": 3.01}, "hydrogens_on_no_anion": 0, "oxygens_with_two_or_more_hydrogens": 0, "quench_ps": 14.4, "structure_from_learned_potential": {"lattice_angstrom": [[10.97, 0.0, 0.0], [-5.485, 9.5, 0.0], [0.0, 0.0, 24.312]], "sites_fractional": [["W", 0.168, 0.6702, 0.0554], ["S", 0.8358, 0.3378, 0.9898], ["S", 0.8358, 0.3374, 0.1183], ["W", 0.3348, 0.0039, 0.0553], ["S", 0.0027, 0.6711, 0.9908], ["S", 0.0012, 0.67, 0.1191], ["W", 0.1688, 0.1702, 0.0545], ["S", 0.8363, 0.8373, 0.99], ["S", 0.8346, 0.8374, 0.1184], ["W", 0.3364, 0.5037, 0.0546], ["S", 0.0029, 0.1704, 0.9897], ["S", 0.002, 0.1705, 0.1185], ["W", 0.5022, 0.8368, 0.0545], ["S", 0.1703, 0.5048, 0.9909], ["S", 0.1686, 0.5027, 0.1185], ["W", 0.5019, 0.3368, 0.0544], ["S", 0.1687, 0.003, 0.9906], ["S", 0.1681, 0.0038, 0.1194], ["W", 0.6687, 0.6705, 0.0539], ["S", 0.3359, 0.3371, 0.9901], ["S", 0.3358, 0.3375, 0.1188], ["W", 0.8355, 0.0041, 0.054], ["S", 0.5013, 0.6704, 0.9897], ["S", 0.5031, 0.6706, 0.1181], ["W", 0.669, 0.1701, 0.0541], ["S", 0.3337, 0.8368, 0.9919], ["S", 0.3361, 0.8374, 0.119], ["W", 0.8355, 0.5039, 0.0543], ["S", 0.5015, 0.1694, 0.9905], ["S", 0.5032, 0.1713, 0.1188], ["W", 0.0022, 0.8372, 0.0549], ["S", 0.6686, 0.503, 0.99], ["S", 0.6688, 0.5043, 0.1184], ["W", 0.0018, 0.3364, 0.054], ["S", 0.668, 0.003, 0.9898], ["S", 0.6687, 0.0036, 0.1185], ["Al", 0.2708, 0.309, 0.3855], ["O", 0.5573, 0.6811, 0.827], ["O", 0.147, 0.2193, 0.3334], ["Ti", 0.097, 0.0795, 0.4812], ["O", 0.8285, 0.1616, 0.3546], ["O", 0.2352, 0.7478, 0.4227], ["O", 0.4202, 0.7316, 0.7558], ["O", 0.6897, 0.23, 0.4696], ["Ti", 0.2681, 0.2336, 0.6823], ["Al", 0.367, 0.9159, 0.8309], ["O", 0.7097, 0.9835, 0.4488], ["Al", 0.6343, 0.1412, 0.7649], ["O", 0.016, 0.7732, 0.6038], ["O", 0.8999, 0.3117, 0.6678], ["O", 0.281, 0.1966, 0.4388], ["Al", 0.7591, 0.6283, 0.4697], ["O", 0.4865, 0.5727, 0.7038], ["Ti", 0.4349, 0.5551, 0.7822], ["O", 0.2246, 0.6449, 0.6874], ["O", 0.5406, 0.8346, 0.6439], ["O", 0.31, 0.8402, 0.5947], ["Al", 0.8281, 0.0252, 0.563], ["Ti", 0.5049, 0.3624, 0.5914], ["Ti", 0.3556, 0.0334, 0.5694], ["O", 0.648, 0.6911, 0.454], ["O", 0.1468, 0.8424, 0.6964], ["O", 0.0213, 0.5532, 0.6124], ["Ti", 0.9327, 0.4439, 0.8305], ["O", 0.4913, 0.7497, 0.4059], ["Ti", 0.4584, 0.3393, 0.4729], ["Al", 0.5833, 0.8448, 0.7992], ["Ti", 0.6671, 0.5646, 0.6865], ["Al", 0.3242, 0.6328, 0.2866], ["O", 0.9723, 0.304, 0.8382], ["Ti", 0.6309, 0.3924, 0.8042], ["O", 0.662, 0.8783, 0.5469], ["O", 0.3482, 0.6546, 0.2171], ["O", 0.3548, 0.589, 0.6029], ["Ti", 0.8638, 0.5863, 0.5929], ["O", 0.9082, 0.9381, 0.3335], ["O", 0.1507, 0.264, 0.5138], ["Al", 0.0287, 0.8342, 0.5318], ["O", 0.4374, 0.3897, 0.7898], ["Ti", 0.8836, 0.7673, 0.324], ["O", 0.5487, 0.9925, 0.807], ["O", 0.0863, 0.3338, 0.6075], ["O", 0.3952, 0.8174, 0.8794], ["O", 0.1011, 0.1139, 0.6536], ["O", 0.1848, 0.3267, 0.7135], ["O", 0.2243, 0.7955, 0.7896], ["O", 0.4608, 0.2209, 0.5321], ["Al", 0.5924, 0.8117, 0.4749], ["Ti", 0.9662, 0.1163, 0.3572], ["Al", 0.8868, 0.4315, 0.7115], ["Al", 0.4962, 0.8595, 0.5722], ["O", 0.2403, 0.5009, 0.7965], ["Ti", 0.5388, 0.6163, 0.3785], ["O", 0.7763, 0.3207, 0.7671], ["O", 0.2596, 0.1189, 0.7418], ["O", 0.8305, 0.1925, 0.559], ["O", 0.1071, 0.7301, 0.5061], ["Al", 0.9416, 0.3654, 0.5951], ["O", 0.422, 0.7711, 0.5079], ["O", 0.9573, 0.9925, 0.5339], ["O", 0.0393, 0.8904, 0.4541], ["O", 0.8191, 0.5223, 0.672], ["O", 0.5218, 0.2154, 0.7645], ["Ti", 0.5273, 0.1902, 0.6742], ["Al", 0.3971, 0.8335, 0.3855], ["Ti", 0.1559, 0.9232, 0.7631], ["O", 0.1977, 0.0038, 0.5365], ["O", 0.871, 0.7258, 0.2507], ["O", 0.5131, 0.0139, 0.3905], ["Al", 0.2195, 0.6434, 0.7624], ["Al", 0.1526, 0.7328, 0.3035], ["Ti", 0.1086, 0.2979, 0.7938], ["O", 0.7107, 0.8991, 0.7429], ["O", 0.3313, 0.7853, 0.3183], ["O", 0.9865, 0.9004, 0.7793], ["O", 0.8335, 0.4208, 0.5456], ["O", 0.6069, 0.0911, 0.6963], ["Al", 0.0667, 0.7473, 0.4305], ["O", 0.4552, 0.426, 0.3993], ["O", 0.7126, 0.6558, 0.3507], ["Ti", 0.692, 0.11, 0.4129], ["O", 0.1327, 0.5558, 0.3004], ["O", 0.43, 0.5807, 0.3187], ["O", 0.7002, 0.545, 0.7599], ["O", 0.7495, 0.7434, 0.6684], ["O", 0.1843, 0.2173, 0.8297], ["O", 0.2109, 0.4231, 0.4076], ["O", 0.5029, 0.352, 0.6756], ["Al", 0.3413, 0.2024, 0.8116], ["O", 0.0072, 0.1449, 0.4316], ["O", 0.2905, 0.0234, 0.8297], ["O", 0.4342, 0.439, 0.5243], ["O", 0.6243, 0.2672, 0.6099], ["O", 0.3544, 0.0955, 0.6388], ["O", 0.1521, 0.7936, 0.2387], ["Ti", 0.1523, 0.7395, 0.6392], ["Al", 0.8179, 0.4217, 0.4683], ["O", 0.7701, 0.4383, 0.8557], ["O", 0.4841, 0.2856, 0.8646], ["Ti", 0.4001, 0.6621, 0.6705], ["O", 0.6594, 0.5295, 0.6011], ["O", 0.8892, 0.599, 0.4364], ["Al", 0.6753, 0.2079, 0.5445], ["O", 0.9551, 0.1419, 0.7495], ["O", 0.0214, 0.5298, 0.7611], ["Al", 0.2399, 0.6881, 0.4928], ["O", 0.8471, 0.6909, 0.5319], ["O", 0.949, 0.389, 0.4422], ["O", 0.529, 0.0327, 0.5545], ["O", 0.0449, 0.7569, 0.3518], ["O", 0.8392, 0.0311, 0.6382], ["O", 0.0688, 0.57, 0.8775], ["O", 0.3235, 0.3258, 0.6108], ["O", 0.655, 0.4409, 0.4712], ["Ti", 0.2484, 0.4149, 0.5647], ["Ti", 0.9977, 0.197, 0.6726], ["Ti", 0.0856, 0.3549, 0.4599], ["O", 0.1803, 0.5094, 0.5122], ["Al", 0.874, 0.9694, 0.7791], ["O", 0.7683, 0.9509, 0.8379], ["Al", 0.7097, 0.8793, 0.6713], ["H", 0.0655, 0.782, 0.2242], ["H", 0.3107, 0.7108, 0.2025], ["H", 0.7879, 0.684, 0.2282], ["H", 0.0564, 0.4703, 0.2861], ["H", 0.3119, 0.7335, 0.8912], ["H", 0.7853, 0.9461, 0.8762], ["H", 0.1141, 0.5306, 0.8995], ["H", 0.5037, 0.2378, 0.8936]]}, "structure_after_r2scan": {"lattice_angstrom": [[10.97, 0.0, 0.0], [-5.485, 9.5, 0.0], [0.0, 0.0, 24.312]], "sites_fractional": [["W", 0.1562, 0.6652, 0.0467], ["S", 0.8243, 0.3324, 0.9814], ["S", 0.8242, 0.3322, 0.1107], ["W", 0.323, 0.9986, 0.0467], ["S", 0.9902, 0.6663, 0.9821], ["S", 0.9896, 0.6653, 0.1111], ["W", 0.1574, 0.1657, 0.0463], ["S", 0.8247, 0.8327, 0.9813], ["S", 0.8232, 0.832, 0.1105], ["W", 0.3251, 0.499, 0.0465], ["S", 0.9909, 0.1654, 0.9813], ["S", 0.9903, 0.1653, 0.1107], ["W", 0.4905, 0.8318, 0.0461], ["S", 0.1584, 0.499, 0.9825], ["S", 0.1569, 0.4978, 0.1107], ["W", 0.4906, 0.3326, 0.0462], ["S", 0.1573, 0.9992, 0.9817], ["S", 0.157, 0.9992, 0.1112], ["W", 0.6573, 0.6654, 0.0455], ["S", 0.324, 0.3322, 0.9816], ["S", 0.3243, 0.3324, 0.111], ["W", 0.8239, 0.9991, 0.046], ["S", 0.4902, 0.6653, 0.9813], ["S", 0.4923, 0.6658, 0.1104], ["W", 0.658, 0.1654, 0.0462], ["S", 0.322, 0.8318, 0.9824], ["S", 0.3239, 0.8321, 0.1109], ["W", 0.8238, 0.499, 0.0461], ["S", 0.4905, 0.1645, 0.9824], ["S", 0.4911, 0.1658, 0.1107], ["W", 0.9908, 0.8326, 0.0465], ["S", 0.6573, 0.4984, 0.9812], ["S", 0.6573, 0.4995, 0.1106], ["W", 0.9902, 0.3316, 0.046], ["S", 0.6569, 0.9986, 0.9814], ["S", 0.6572, 0.9984, 0.1107], ["Al", 0.2728, 0.3119, 0.3877], ["O", 0.5608, 0.6712, 0.8273], ["O", 0.1474, 0.2249, 0.336], ["Ti", 0.0988, 0.0808, 0.4839], ["O", 0.8292, 0.1626, 0.3575], ["O", 0.2374, 0.7489, 0.4254], ["O", 0.4221, 0.7269, 0.7577], ["O", 0.6913, 0.2305, 0.4727], ["Ti", 0.2762, 0.2409, 0.6881], ["Al", 0.3803, 0.9217, 0.8304], ["O", 0.7129, 0.9846, 0.4506], ["Al", 0.6474, 0.1461, 0.7621], ["O", 0.0185, 0.7752, 0.6067], ["O", 0.9063, 0.3151, 0.6695], ["O", 0.2821, 0.1997, 0.4413], ["Al", 0.7605, 0.6291, 0.472], ["O", 0.487, 0.5711, 0.7033], ["Ti", 0.4368, 0.5527, 0.7819], ["O", 0.2283, 0.6493, 0.6901], ["O", 0.5446, 0.8382, 0.6467], ["O", 0.3134, 0.8443, 0.5983], ["Al", 0.8324, 0.0252, 0.5673], ["Ti", 0.5074, 0.3656, 0.5928], ["Ti", 0.3588, 0.0368, 0.5718], ["O", 0.648, 0.6911, 0.4576], ["O", 0.1483, 0.8452, 0.7004], ["O", 0.0267, 0.5568, 0.615], ["Ti", 0.9311, 0.4472, 0.8313], ["O", 0.493, 0.7517, 0.4089], ["Ti", 0.4593, 0.3416, 0.4748], ["Al", 0.5805, 0.8424, 0.8079], ["Ti", 0.6705, 0.5683, 0.6874], ["Al", 0.3284, 0.6349, 0.2875], ["O", 0.9742, 0.3101, 0.8418], ["Ti", 0.6265, 0.3881, 0.8028], ["O", 0.6654, 0.8823, 0.5494], ["O", 0.3482, 0.6506, 0.2178], ["O", 0.3561, 0.5936, 0.6045], ["Ti", 0.8691, 0.5883, 0.5944], ["O", 0.9116, 0.9396, 0.3377], ["O", 0.1512, 0.2653, 0.5169], ["Al", 0.0308, 0.8385, 0.5349], ["O", 0.4272, 0.3791, 0.7862], ["Ti", 0.8862, 0.7678, 0.3279], ["O", 0.5582, 0.0024, 0.8045], ["O", 0.0915, 0.3342, 0.6108], ["O", 0.4426, 0.8205, 0.8669], ["O", 0.111, 0.1204, 0.6578], ["O", 0.1852, 0.3296, 0.7176], ["O", 0.2329, 0.7979, 0.7929], ["O", 0.4569, 0.2223, 0.5337], ["Al", 0.5939, 0.8135, 0.4777], ["Ti", 0.9676, 0.1183, 0.36], ["Al", 0.8944, 0.4371, 0.7121], ["Al", 0.4994, 0.8619, 0.5752], ["O", 0.2422, 0.5012, 0.8001], ["Ti", 0.5415, 0.6191, 0.3813], ["O", 0.785, 0.325, 0.7668], ["O", 0.2568, 0.1173, 0.7466], ["O", 0.8357, 0.1928, 0.5618], ["O", 0.1099, 0.734, 0.5089], ["Al", 0.9489, 0.3681, 0.597], ["O", 0.4241, 0.7737, 0.5109], ["O", 0.9603, 0.9908, 0.5376], ["O", 0.0416, 0.8932, 0.456], ["O", 0.8232, 0.5255, 0.6734], ["O", 0.5312, 0.2173, 0.7601], ["Ti", 0.5349, 0.1934, 0.6747], ["Al", 0.3978, 0.8334, 0.3872], ["Ti", 0.1571, 0.9227, 0.7676], ["O", 0.2001, 0.0065, 0.539], ["O", 0.8639, 0.7263, 0.2549], ["O", 0.5146, 0.0139, 0.3925], ["Al", 0.2221, 0.6435, 0.7652], ["Al", 0.1508, 0.7262, 0.3062], ["Ti", 0.1076, 0.299, 0.7987], ["O", 0.7098, 0.8991, 0.7484], ["O", 0.3324, 0.7858, 0.3198], ["O", 0.9888, 0.902, 0.7849], ["O", 0.8418, 0.4236, 0.5478], ["O", 0.6198, 0.0966, 0.6934], ["Al", 0.0687, 0.7482, 0.4334], ["O", 0.4574, 0.4273, 0.4011], ["O", 0.7181, 0.6559, 0.3567], ["Ti", 0.6934, 0.1107, 0.4152], ["O", 0.138, 0.5525, 0.3043], ["O", 0.4384, 0.588, 0.3203], ["O", 0.6956, 0.5442, 0.761], ["O", 0.7523, 0.7484, 0.6718], ["O", 0.1789, 0.2151, 0.8363], ["O", 0.2167, 0.4273, 0.4116], ["O", 0.5102, 0.3555, 0.6764], ["Al", 0.3318, 0.2007, 0.8162], ["O", 0.0106, 0.147, 0.4343], ["O", 0.2993, 0.0256, 0.8332], ["O", 0.4342, 0.4417, 0.5264], ["O", 0.6272, 0.2721, 0.6089], ["O", 0.3586, 0.0997, 0.6411], ["O", 0.1403, 0.7777, 0.2411], ["Ti", 0.156, 0.7435, 0.6428], ["Al", 0.82, 0.4221, 0.4706], ["O", 0.7642, 0.4327, 0.8548], ["O", 0.4833, 0.2893, 0.8634], ["Ti", 0.4035, 0.6661, 0.6727], ["O", 0.6626, 0.5333, 0.6024], ["O", 0.8913, 0.5994, 0.4394], ["Al", 0.6813, 0.2075, 0.5469], ["O", 0.9564, 0.1417, 0.7539], ["O", 0.0261, 0.5338, 0.7623], ["Al", 0.2419, 0.6907, 0.4958], ["O", 0.8505, 0.6923, 0.534], ["O", 0.9498, 0.3876, 0.4443], ["O", 0.5319, 0.0352, 0.557], ["O", 0.0462, 0.755, 0.3548], ["O", 0.8449, 0.0328, 0.6423], ["O", 0.0663, 0.5858, 0.8742], ["O", 0.3287, 0.3327, 0.6153], ["O", 0.6566, 0.4417, 0.4747], ["Ti", 0.2535, 0.4179, 0.5676], ["Ti", 0.0043, 0.2008, 0.6765], ["Ti", 0.0886, 0.3576, 0.4628], ["O", 0.1806, 0.5112, 0.5156], ["Al", 0.8729, 0.9683, 0.7843], ["O", 0.767, 0.9451, 0.844], ["Al", 0.7124, 0.8846, 0.6767], ["H", 0.0543, 0.7681, 0.2268], ["H", 0.3012, 0.6962, 0.2016], ["H", 0.7751, 0.677, 0.2359], ["H", 0.0624, 0.4635, 0.2921], ["H", 0.3874, 0.7316, 0.885], ["H", 0.7845, 0.9274, 0.8811], ["H", 0.1246, 0.562, 0.8964], ["H", 0.505, 0.2443, 0.8929]]}, "definitions": "The barrier for holes is the channel's valence edge less the insulator's, and that for electrons is the insulator's conduction edge less the channel's. By our own rule, the glass's valence edge passes over one filled level for every 20 anions, which in oxides usually puts it 0.2 to 0.7 eV under the highest, and with nitrogen can put it further. Its conduction edge passes over up to as many empty levels that are spread over fewer than ten atoms.", "run_times": ["r²SCAN and HSE06 on the channel in our DFT code, 2 runs (3 to 12 atoms): 22 to 28 s each on 16 vCPUs (AMD EPYC, Intel Xeon).", "melt, quench and vibrations of the glass with PET-MAD, 6 runs (110 atoms): 818 to 1,363 s each on 4 vCPUs (Intel Xeon).", "r²SCAN relaxation of the glass in our DFT code, 6 runs (110 atoms): 114 to 442 s each on 16 vCPUs (AMD EPYC, Intel Xeon).", "levels of the glass in our DFT code, once with HSE06 and twice with dielectric-dependent PBE0, 6 runs (110 atoms): 258 to 387 s each on 16 vCPUs (AMD EPYC, Intel Xeon).", "melt and quench of the film with PET-MAD, 16 runs (133 atoms): 1,042 to 1,941 s each on 4 vCPUs (Intel Xeon).", "relaxation of the sheet on the film with PET-MAD and D3, 16 runs (169 atoms): 486 to 918 s each on 4 vCPUs (AMD EPYC).", "r²SCAN+rVV10 relaxation of the stack in our DFT code, 16 runs (169 atoms): 56 to 456 s each on 16 vCPUs (AMD EPYC, Intel Xeon)."]}